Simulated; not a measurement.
{"formula": "CsBaNpBr6", "space_group": "P-31c", "property": "Mössbauer parameters", "of": {"nucleus": "237Np"}, "method": {"name": "r²SCAN", "program": "dft", "known_error": "In our tests its isomer shifts missed 6 measured ones by 6 mm/s on average, of a range of 92."}, "notes": ["The parameters are for atoms at rest. They are calculated with harder PAW data than usual. Velocities are for the γ ray of 59.54 keV. They are calculated without the U, on the structure and in the magnetic order that r²SCAN+U gave. The coupling is eQVzz, for the ground level's tabulated quadrupole moment Q of +3886 mb (Stone, IAEA, INDC(NDS)-0833, 2021).", "The isomer shift is against NpAl₂, from the density at the nucleus by a straight line that is fitted to the measured shifts of 6 sites. So few sites, of which only one is in a metal, make the known error itself unsure. The one of Np(VI) was missed by 16 mm/s when it was left out of the fit. We haven't compared this nucleus's calculated couplings with measured ones.", "Spin–orbit coupling is left out, which can move the gradients at and beside Np. In our tests it moved some heavy elements' by next to nothing, and Bi's in Bi₂Se₃ by over half.", "The gradients are those of the magnetic state, whose order, uneven filling of the orbitals or slight distortion can give a site a gradient or an asymmetry that the structure's symmetry forbids.", "The remaining notes are on the crystal's structure and ground state.", "The ground state's moments on neptunium are the spins alone, without the orbital moments that spin–orbit coupling brings. The real moments on neptunium, and their order, may be quite different, or they may vanish.", "With spin–orbit coupling a gap in r²SCAN+U is usually too narrow, so it needn't be nearer the real one than the gap without.", "r²SCAN+U can choose the wrong magnetic order, or give one to a crystal that really has none."], "caution": "The crystal's structure or ground state is in some doubt; see the notes after the results.", "structure": {"cell": {"a": 8.182, "c": 14.662}, "sites": [["Cs", "2b", 0, 0, 0], ["Ba", "2c", "1/3", "2/3", 0.25], ["Np", "2d", "2/3", "1/3", 0.25], ["Br", "12i", 0.0278, 0.3851, 0.6374]], "relaxed_in": "r²SCAN+U (U = 1 eV on Np)", "starting_structure": "a calculated one from the Alexandria database"}, "values": {"sites": {"Np": {"isomer_shift_mm_per_s": 29, "quadrupole_coupling_mm_per_s": null}}}, "ground_state": {"method": "r²SCAN+U", "program": "dft", "energy_above_hull_meV_per_atom": 57, "magnetic_order": "ferromagnetic", "kind_of_order_is_decided_in_this_method": false}, "notes_on_the_results": {"notes": ["At Np the calculation gives a quadrupole coupling eQVzz of +11.43 mm/s, from Vzz = +5.84 along c and η = 0, with Vzz in 10²¹ V/m².", "No quadrupole coupling is given as a value, since the f shell may be partly filled, and this calculation can't be relied on for which of its orbitals are filled.", "No hyperfine field is given, since at Np it usually comes mostly from the 5f electrons' orbital moment, which needs spin–orbit coupling.", "The remaining notes are on the crystal's structure and ground state.", "The magnetic order is undecided, since the lowest states are too close to rank with confidence. The spins lie 8.2 Å or more apart and hardly couple, so they would be paramagnetic at all but the lowest temperatures.", "The electrons with a U may settle in several states, and this is the lowest that a search found in this cell."]}, "run_times": {"this_property": ["r²SCAN single point (18 atoms, 18 k-points, spin-polarised): 98 s on 4 vCPUs (Intel Xeon).", "r²SCAN single point (18 atoms, 75 k-points, spin-polarised): 36 s on 16 vCPUs (Intel Xeon).", "r²SCAN single point with electric field gradients (18 atoms, 75 k-points, spin-polarised, 800 eV cutoff): 2.4 min on 16 vCPUs (Intel Xeon).", "Together these used 55 vCPU-minutes."]}}